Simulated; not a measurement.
{"property": "local vibrational modes of a defect", "host": "germanium", "formula": "Ge", "defect": "B on a site of Ge paired with Sn on a site of Ge", "symbol": "B_Ge–Sn_Ge", "charge": "-1", "space_group_of_the_host": "Fd-3m", "series": ["Local modes of B on a site of Ge paired with another defect, in germanium", "Local modes of B_Ge–Sn_Ge in germanium, by charge", "Local modes of B_Ge–Sn_Ge(-1) across hosts"], "method": "Every value is calculated by DFT, and not measured, in the plane-wave PAW program VASP 6.6.1, and is in the meta-GGA r²SCAN unless it's under another method's name. The cell has 64 sites, on the measured lattice (at 298 K, doi:10.1107/S0021889875010965), with a shifted 2×2×2 k-mesh, a cutoff of 500 eV and the PAW files B_GW, Ge_d and Sn_d. Its charge has a uniform background, and its forces no correction for that. Each run began with a rough one in PBEsol, from neutral atoms, whose mismatch in charge can set off a BRMIX warning there. The form and spin that it starts from were the lowest at this charge in HSE06, in a search of many sites, shapes and spins in our DFT code, on an earlier build, in which this charge is stable for some Fermi levels. That leaves out states whose carrier spreads into the host's bands. Such a search misses a lower form in about 4% of cases. r²SCAN relaxed that start, and moved the light atom (B#1) by ±0.02 Å along three axes. The other force constants began as the perfect supercell's in r²SCAN, with guessed springs for new bonds. Those that a local mode needs were then calculated, by further moves along it, until at least 95% of it lay along calculated moves. That analysis is by our own code. To compare methods, r²SCAN, the screened hybrid HSE06 and the GGAs PBEsol and RPBE were each set to relax the defect in a cell of 64 sites with one k-point, and to move it there along the highest of those modes, up to three (only the highest of a degenerate set), allowing for a small change in their shape. All keep that one lattice. Each method's own would change its values. There is no dispersion term, spin–orbit coupling, temperature or zero-point expansion of the lattice.", "lab_check": "For modes of heavier atoms, r²SCAN passed a check against 45 measured lines in semiconductors, with none in an oxide. It found no mode for one. Its harmonic values of the rest were 2.0% off on average and 9% at worst, and its changes between defects in one host were 8% off, with the right sign in 269 of the 270 that were over 3%. HSE06 was about 2% off, and PBEsol and RPBE 3 to 4% too low. Over both H and heavier atoms, 45 isotope shifts were 4.6% off. Most of the measured lines were read in abstracts, reviews and tables, and no mode in a gap of the host's bands was among them.", "known_error": "No larger cell was tried in this host. In silicon, a cell of this size with this k-mesh mostly gave wavenumbers up to 3% lower than one of 216 sites, and another structure for H beside Pt or Ag. Harder PAW files at 950 eV changed 115 defects' modes by 0.5% on average and 7% at most. Moving every atom changed three defects' by at most 0.2%. A mode near a band's edge can count as local in one cell and not in another, and one can be missed if it's weakly localised, above all in a gap, or if it lies mostly on a displaced neighbour. Under 1,000 cm⁻¹ HSE06's values, which come from its forces, are now and then rough. ", "definitions": "A local mode here lies outside the perfect crystal's phonon bands (over 1% above their top, or in a gap and 2.5% clear of them), and has at least 30% of its kinetic energy on the light atoms and their neighbours. The defect's other atoms may have modes of their own, which are given apart, and only where they were calculated and lie over 2% above the bands. The point group is that of the atoms within about 3 Å of the defect, to 0.05 Å. Modes that it makes degenerate are given as one, at their mean, since the cell's shape and its k-points can split them, and can lower the point group too. Wavenumbers are harmonic unless they're called anharmonic, and are for each element's commonest isotope. Whether a mode shows in infrared absorption or Raman scattering isn't calculated. A light atom's force constants and own wavenumbers are with every other atom held, along its three principal axes, and aren't lines of a spectrum. Its quartiles are those of the wavenumbers among which its kinetic energy along that axis is shared once all atoms move. Inside the host's bands these are rough, since they rest mostly on the perfect crystal's force constants, and are no sharp lines. A small v is a vacancy.", "structure_in_r²SCAN": {"shape": "One B lies on a 4-fold site of Ge, with 3 Ge at 2.13 Å and 1 Sn at 2.30 Å. One Sn lies on a 4-fold site of Ge, with 1 B at 2.30 Å and 3 Ge at 2.61 Å. Those two atoms are 2.30 Å apart.", "point_group": "C3v", "atoms_Å": {"B#1": "0.000 0.000 0.000", "Ge#2": "-1.307 1.192 -1.192", "Ge#3": "1.191 1.192 1.307", "Ge#4": "1.191 -1.307 -1.192", "Sn#5": "-1.327 -1.327 1.327"}, "largest_force_left_eV/Å": 0.002}, "electrons_in_r²SCAN": {"net_spin_μB": 0, "least_gap_within_one_spin_at_the_k_point_eV": 0.88, "energies_of_other_net_spins_above_it_unrelaxed_with_64_sites_and_one_k_point_eV": {"2 μB": 0.8}}, "top_of_the_host's_phonon_bands_in_r²SCAN": "297 cm⁻¹, from the force constants of a perfect cell of 216 sites.", "local_modes": [{"r²SCAN_wavenumber_cm⁻¹": 552, "degeneracy": 2, "split_in_this_cell_into_cm⁻¹": [552, 551], "lies": "86% above the host's phonon bands", "shares_of_its_kinetic_energy": {"B#1": 0.93, "Ge#2": 0.02, "Ge#3": 0.02, "Ge#4": 0.02}, "isotopes_in_r²SCAN": [{"change": "¹⁰B in place of ¹¹B at B#1", "wavenumber_cm⁻¹": 577, "shift_cm⁻¹": 25.0}], "by_method_with_64_sites_and_one_k_point_cm⁻¹": {"r²SCAN": 567, "HSE06": 585, "PBEsol": 571, "RPBE": 582}, "methods'_range_as_%_of_their_mean": 3.1}, {"r²SCAN_wavenumber_cm⁻¹": 538, "degeneracy": 1, "lies": "81% above the host's phonon bands", "motion": "It mainly stretches Sn#5–B#1.", "shares_of_its_kinetic_energy": {"B#1": 0.95, "Sn#5": 0.03}, "moves_for_a_longest_of_1": {"B#1": "0.57 0.58 -0.58", "Sn#5": "-0.03 -0.03 0.03"}, "changes_of_bonds_with_those_moves": {"B#1–Ge#3": -0.32, "B#1–Ge#4": -0.31, "B#1–Ge#2": -0.32, "B#1–Sn#5": 1.05}, "direction_of_B#1's_move": "0° from a ⟨111⟩ direction", "isotopes_in_r²SCAN": [{"change": "¹⁰B in place of ¹¹B at B#1", "wavenumber_cm⁻¹": 563, "shift_cm⁻¹": 24.9}], "by_method_with_64_sites_and_one_k_point_cm⁻¹": {"r²SCAN": 507, "HSE06": 525, "PBEsol": 501, "RPBE": 512}, "methods'_range_as_%_of_their_mean": 4.7}], "light_atoms_in_r²SCAN": [{"atom": "B#1", "neighbours_Å": {"Ge#3": 2.133, "Ge#4": 2.133, "Ge#2": 2.133, "Sn#5": 2.299}, "principal_axes": [{"axis": "0.31 0.50 0.81", "force_constant_eV/Å²": 11.5, "own_wavenumber_cm⁻¹": 534, "quartiles_cm⁻¹": [550, 550, 550]}, {"axis": "0.76 -0.64 0.10", "force_constant_eV/Å²": 11.5, "own_wavenumber_cm⁻¹": 533, "quartiles_cm⁻¹": [550, 550, 550]}, {"axis": "0.57 0.59 -0.58", "force_constant_eV/Å²": 11.2, "own_wavenumber_cm⁻¹": 525, "quartiles_cm⁻¹": [540, 540, 540]}]}], "bonds_by_method_with_64_sites_and_one_k_point_Å": {"mean from B#1 to Ge#3, Ge#4 and Ge#2": {"r²SCAN": 2.127, "HSE06": 2.123, "PBEsol": 2.115, "RPBE": 2.112}}, "host_crystal": {"primitive_cell_Å": ["0.0000 2.8289 -2.8289", "-2.8285 -2.8288 0.0000", "0.0000 2.8289 2.8289"], "supercell_matrices": {"64 sites": [[2, 4, 2], [2, 0, 2], [2, 0, -2]]}}, "run_times": ["r²SCAN relaxation, force constants and local modes, in VASP, in the small cell, on a 2×2×2 k-mesh (64 atoms): 4,543 s on 32 vCPUs (AMD EPYC).", "r²SCAN relaxation and displacements, in VASP, in the small cell (64 atoms): 1,066 s on 16 vCPUs (AMD EPYC).", "HSE06 relaxation and displacements, in VASP, in the small cell (64 atoms): 2,919 s on 32 vCPUs (AMD EPYC).", "PBEsol relaxation and displacements, in VASP, in the small cell (64 atoms): 745 s on 16 vCPUs (AMD EPYC).", "RPBE relaxation and displacements, in VASP, in the small cell (64 atoms): 901 s on 16 vCPUs (AMD EPYC).", "r²SCAN single point at another spin, in VASP, in the small cell (64 atoms): 250 s on 32 vCPUs (AMD EPYC)."]}